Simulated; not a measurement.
{"formula": "Ni2TeS", "space_group": "I-42d", "property": "relaxed structure and formation energy", "method": {"name": "r²SCAN", "program": "dft", "known_error": "On compounds other than oxides and halides in our tests, it missed measured formation enthalpies by 0.06 eV per atom and volumes by 1.6% on average. Its competing phases and elements may have used any of our builds. Put on one zero, their energies agreed within 0.13 meV per atom in nine of ten, but about one magnetic run in fifty ended in another state."}, "notes": ["A learned potential took the relaxation's first steps, and DFT finished it. No distortion of lower symmetry was looked for, except any that an order of spins or orbitals brings, so the crystal may be unstable against one.", "The values with spin–orbit coupling rest on a further run, with no atom moved. All the others leave it out.", "The hull is built from a list of measured and predicted phases of these elements, in the same method. Most of those were relaxed by a learned potential and then loosely by DFT, which in a few left the potential's cell as it was.", "In our tests the cohesive energies of 22 transition metals missed by 0.4 eV per atom on average, and a compound carries its elements' errors in proportion.", "The states at the Fermi level are averaged over about 0.1 eV.", "Our list of phases has no other structure of this formula, so none was compared."], "values": {"formation_energy_eV_per_atom": -0.257, "energy_above_hull_meV_per_atom": 97, "cohesive_energy_eV_per_atom": 3.89, "band_gap_eV": 0.0, "states_at_fermi_level_per_eV_per_atom": 0.91, "unenhanced_sommerfeld_coefficient_mJ_per_K2_per_mol_of_atoms": 2.15, "density_g_per_cm3": 6.39, "volume_Å3_per_atom": 18.01, "magnetic_order": "none", "list_of_orders": [{"order": "parallel spins", "energy_meV_per_magnetic_atom": -1.2}, {"order": "no moments", "energy_meV_per_magnetic_atom": 0}], "formation_energy_with_spin_orbit_eV_per_atom": -0.256, "band_gap_with_spin_orbit_eV": 0.0, "states_at_fermi_level_with_spin_orbit_per_eV_per_atom": 0.85, "dimensions_of_bonding": 3, "is_polar": false, "nearest_neighbours_Å": {"Ni–S": 2.12, "Ni–Te": 2.54}, "neighbours": {"Ni": "2 S at 2.12 Å (136° apart) and 2 Te at 2.54 Å [NiS₂Te₂, with angles of 93, 101, 115 and 136°]", "Te": "4 Ni at 2.54 Å", "S": "4 Ni at 2.12 Å"}, "shortest_distances_of_other_pairs_Å": {"Ni–Ni": 2.88}, "lowest_mixture_of_other_formulas": [{"formula": "Ni3S2", "space_group": "R32", "share_of_atoms": 0.625, "formation_energy_eV_per_atom": -0.432, "structure_is_from": "the Materials Project"}, {"formula": "NiTe2", "space_group": "P-3m1", "share_of_atoms": 0.375, "formation_energy_eV_per_atom": -0.225, "structure_is_from": "the Materials Project"}], "energy_above_that_mixture_meV_per_atom": 97}, "structure": {"cell": {"a": 4.813, "c": 12.436}, "sites": [["Ni", "8d", 0.3353, 0.25, 0.125], ["Te", "4a", 0, 0, 0], ["S", "4b", 0, 0, 0.5]], "relaxed_in": "r²SCAN", "before_relaxation": {"source": "a calculated one from the Alexandria database", "space_group": "I-42d", "cell": {"a": 4.75, "c": 12.847}, "sites": [["Ni", "8d", 0.343, 0.25, 0.125], ["Te", "4a", 0, 0, 0], ["S", "4b", 0, 0, 0.5]]}}, "notes_on_the_results": {"notes": ["Through its 2 Te and 2 S, Ni shares corners with 12 Ni (Ni–S/Te–Ni 86 to 123°).", "The formation energy is relative to ferromagnetic fcc Ni, trigonal Te and orthorhombic S₈.", "No state is clearly lower than this one, of those found from seven collinear starts. The list's distances and energies, per Ni, are from rougher runs with fewer k-points, on the structure relaxed from parallel spins. With the two compared states relaxed and with the full k-points, the lowest of them lies 0.1 meV per Ni below this state, which is too little to count."]}, "run_times": {"relaxation_and_ground_state": ["The learned potential PET-OMat, first guess at the structure, which DFT may not use (8 atoms): 6 s on 4 vCPUs (AMD EPYC).", "r²SCAN single point, 12 runs: from 12 s (8 atoms, 200 k-points, light settings) to 85 s (8 atoms, 600 k-points, spin-polarised) on 4 vCPUs (Intel Xeon), summing to 7.3 min.", "r²SCAN single point, 2 runs (16 atoms, 128 k-points, spin-polarised, light settings): 25 to 26 s each on 16 vCPUs (Intel Xeon).", "r²SCAN relaxation (8 atoms, 256 k-points, 6 steps): 40 s on 4 vCPUs (Intel Xeon).", "r²SCAN single point with band energies (8 atoms, 288 k-points, bands at 153 k-points): 52 s on 4 vCPUs (Intel Xeon).", "r²SCAN single point with density of states (8 atoms, 147 k-points, 1,176-point k-mesh for the density of states): 30 s on 4 vCPUs (Intel Xeon).", "r²SCAN+SOC single point with density of states (8 atoms, 147 k-points, 1,176-point k-mesh for the density of states): 68 s on 16 vCPUs (Intel Xeon).", "Together these used 70 vCPU-minutes."]}}